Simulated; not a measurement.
{"formula": "BaZnCl4", "space_group": "Pnna", "property": "lattice thermal conductivity", "of": {"temperature_K": 600}, "method": {"name": "the phonons' Boltzmann equation with three-phonon, four-phonon and isotope scattering, and wave-like tunnelling between branches, on forces from r²SCAN+rVV10", "program": "The DFT code, phono3py 4.13 and FourPhonon 1.3, with our own scripts for the force constants", "known_error": "In our tests near 300 K, some in PBEsol, crystals that were too anharmonic for this method or had imaginary modes came out at 0.3 to 4 times the measured value."}, "notes": ["The crystal is taken as perfectly ordered, and any mixing of its elements on one kind of site, as in a solid solution, would usually lower the conductivity, and greatly if their masses differ widely.", "An element's sites are numbered in the order in which the structure lists them.", "Wavevectors q are in the reciprocal axes of the conventional cell.", "The remaining notes are on the crystal's structure and ground state.", "The gap of a halide in r²SCAN+rVV10 is typically 25 to 35% too narrow, by our tests."], "caution": "Some of these results are doubtful; see the notes after them.", "values": {"conductivity_W_per_m_K": null}, "structure": {"cell": {"a": 7.237, "b": 9.762, "c": 9.485}, "sites": [["Ba", "4d", 0.1796, 0.25, 0.25], ["Zn", "4c", 0.25, 0, 0.6786], ["Cl", "8e", 0.0033, 0.5397, 0.314], ["Cl", "8e", 0.163, 0.685, 0.9486]], "relaxed_in": "r²SCAN+rVV10", "starting_structure": "a calculated one from the Materials Project"}, "ground_state": {"method": "r²SCAN+rVV10", "program": "dft", "energy_above_hull_meV_per_atom": 0, "magnetic_order": "none"}, "notes_on_the_results": {"notes": ["The conductivity isn't settled, since in displacements as large as thermal motion's at 600 K the cubic forces are 35.4% of the harmonic ones, and we trust force constants of the lattice at rest only up to 30%. The fitted force constants give no imaginary phonon.", "Its phonons' widths are on average 15.0% of their frequencies, counting none as over 100%, where we trust this perturbation theory only up to 8%. Without four-phonon scattering, whose calculated rates are unsure once they are so high, the mean width would be 8.2%. The solution itself came to 0.40 W/(m K), as a mean over directions. That and the figures below may be far off, and count as no values. In our tests, crystals that were too anharmonic mostly came out at 0.4 to 0.9 times their measured conductivities, but CuI at 4 times. The force constants were fitted to the forces in 58 randomly displaced supercells, with Born charges found by perturbation theory with r²SCAN.", "By direction, the solution came to 0.47 W/(m K) along a, 0.42 along b and 0.33 along c.", "The heat capacity is 1.46 MJ/(m³ K). In displacements as large as classical thermal motion's, the cubic forces are 35% of the harmonic ones. The strongest bonds set that figure, which says little of a loosely held atom. Over all the modes, most of which carry little heat, the phonons' widths are on average 15.0% of their frequencies, and would be 8.2% without four-phonon scattering. Four-phonon collisions make 34% of the scattering of those that carry the heat.", "Half of the heat is carried by phonons below 27 cm⁻¹, and nine tenths below 95, in a spectrum that reaches 318 and whose widest gap runs from 196 to 266. Half is carried by free paths of over 4.7 nm, in modes that hold 0.53% of the heat capacity. Half is carried by phonons that are faster than 1.6 km/s, and half by those that live longer than 2.5 ps. These medians follow whichever modes still carry the heat, so more scattering can raise them.", "By frequency, in steps of 20 cm⁻¹ from zero, the shares of the heat are 33, 37, 10, 7, 3, 3 and 2%, with 4% above 140. By branch, counted from the lowest at each wavevector, the first 6 carry 19, 25, 15, 7, 4 and 2%, and the other 66 together 27%.", "These are the 8 modes with the largest shares of the heat on this mesh of 245 wavevectors, each with its number of equivalent wavevectors, its frequency, speed and lifetime, and their joint share: branch 3 at q = (0, 1/5, 0), ×2, 22 cm⁻¹, 3.1 km/s, 10 ps, 6.0%; branch 4 at q = (1/7, 0, 0), ×2, 26 cm⁻¹, 3.7 km/s, 3.9 ps, 3.2%; branch 2 at q = (1/7, 1/5, 0), ×4, 17 cm⁻¹, 1.7 km/s, 11 ps, 3.0%; branch 2 at q = (1/7, 0, 1/7), ×4, 16 cm⁻¹, 1.9 km/s, 9.4 ps, 3.0%; branch 2 at q = (1/7, 1/5, 1/7), ×8, 20 cm⁻¹, 1.9 km/s, 4.8 ps, 3.0%; branch 2 at q = (1/7, 0, 0), ×2, 14 cm⁻¹, 2.1 km/s, 11 ps, 2.9%; branch 2 at q = (0, 1/5, 0), ×2, 15 cm⁻¹, 2.1 km/s, 10 ps, 2.9%; branch 1 at q = (0, 1/5, 1/7), ×4, 16 cm⁻¹, 2.0 km/s, 6.7 ps, 2.5%. The modes nearest Γ also stand for the longer waves that the mesh misses, so their shares, and those of the lowest frequencies, depend on the mesh. The four-phonon rates are sampled at random, so the lifetime and share of a mode that is scattered mostly that way can be far off.", "It would be 30% higher without four-phonon scattering, the same with one isotope of each element, and the same by relaxation times, which treat every collision as resisting the flow. Tunnelling between modes gives 56% of it, or 0.23 W/(m K), which is left out of the shares of the heat above. Our own correction for the longest sound waves, which phono3py's mesh samples poorly, gives 8% of the conductivity. In grains of 100 nm, whose walls scatter every phonon, it is 0.39 W/(m K), or 98% as much. That includes 0.23 W/(m K) of tunnelling, which was calculated again with the walls' scattering added to the modes' widths. Of the heat in those grains, tunnelling aside, half is carried below 28 cm⁻¹ and nine tenths below 101, and the lowest three branches carry 56%. With tunnelling, the conductivity within such a grain is 0.45 W/(m K) along a, 0.39 along b and 0.32 along c. Tunnelling isn't calculated again for the mean values without four-phonon scattering and with one isotope of each element, but is held at 0.23 W/(m K).", "By the fitted force constants, the lowest optical mode at Γ is 19 cm⁻¹, with 54% of its kinetic energy on Ba, 33% on Cl (20% on Cl1 and 13% on Cl2) and 14% on Zn; and the lowest mode of the waves that double the cell, at q = (0, 0, 1/2), is 16 cm⁻¹, moving the atoms mostly along b, with 47% of its kinetic energy on Cl (29% on Cl2 and 18% on Cl1), 35% on Ba and 19% on Zn. Under 40 cm⁻¹ the fit can be off by tens of cm⁻¹, and can hide a weak instability. A mode can be low because its atoms are heavy, so these shares needn't show which atom is held most loosely.", "At 600 K its phonons are strongly damped. Heat then also shifts their frequencies, which is left out, and can change the value by a third or more.", "A separate calculation of its harmonic spectrum, by frozen waves, found no imaginary mode at its own wavevectors."]}, "run_times": {"this_property": ["Drawing of randomly displaced supercells: 2 s on 4 vCPUs (AMD EPYC).", "r²SCAN+rVV10 single point, 60 runs: from 9 s (96 atoms, 1 k-point) to 37 s (120 atoms, 4 k-points) on 16 vCPUs (AMD EPYC), summing to 15 min.", "r²SCAN+rVV10 single point, 2 runs (72 atoms, 1 k-point): 20 to 21 s each on 4 vCPUs (AMD EPYC).", "r²SCAN DFPT permittivity and Born charges with their ground state (24 atoms, 16 k-points, further k-points of its own for the field's response): 25 s on 16 vCPUs (AMD EPYC).", "phono3py and FourPhonon, phonon Boltzmann transport with three-phonon scattering and randomly sampled four-phonon processes, after a fit of force constants to given forces (24 atoms, 245 three-phonon q-points): 9.2 min on 16 vCPUs (AMD EPYC).", "Together these used 6.7 vCPU-hours."]}}